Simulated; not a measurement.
{"formula": "RbGeF5", "space_group": "P4/mmm", "property": "electric field gradients and quadrupole couplings", "method": {"name": "r²SCAN", "program": "dft", "known_error": "In our tests on 74 crystals, 83 quadrupole couplings of various elements lay typically 10% from the measured ones, and within 25% four times in five, though small ones can be far off."}, "notes": ["The gradients are for atoms at rest. Vzz is the tensor's principal value of largest size. A coupling is the size of eQVzz/h, for the isotope's tabulated quadrupole moment Q (Stone, IAEA, INDC(NDS)-0833, 2021). A site's number counts its element's sites in the structure's order.", "The remaining notes are on the crystal's structure and ground state.", "The gap of a halide in r²SCAN is typically 25 to 35% too narrow, by our tests."], "caution": "The crystal's structure or ground state is in some doubt; see the notes after the results.", "structure": {"cell": {"a": 5.553, "c": 3.81}, "sites": [["Rb", "1a", 0, 0, 0], ["Ge", "1d", 0.5, 0.5, 0.5], ["F", "1c", 0.5, 0.5, 0], ["F", "4k", 0.2753, 0.2753, 0.5]], "relaxed_in": "r²SCAN", "starting_structure": "a calculated one from the Alexandria database"}, "values": {"sites": {"Rb": {"Vzz_1e21_V_per_m2": -0.5, "asymmetry": 0.0, "Vzz_axis": "along c", "isotope": "87Rb", "quadrupole_coupling_size_MHz": 1.61, "highest_NQR_line_MHz": 0.804}, "Ge": {"Vzz_1e21_V_per_m2": 16.0, "asymmetry": 0.0, "isotope": "73Ge", "quadrupole_coupling_size_MHz": 75.7, "highest_NQR_line_MHz": 12.6}, "F1": {"Vzz_1e21_V_per_m2": 18.6, "asymmetry": 0.0}, "F2": {"Vzz_1e21_V_per_m2": 15.4, "asymmetry": 0.19}}}, "ground_state": {"method": "r²SCAN", "program": "dft", "energy_above_hull_meV_per_atom": 20, "magnetic_order": "none"}, "notes_on_the_results": {"notes": ["The remaining notes are on the crystal's structure and ground state.", "The crystal lies 20 meV per atom above another structure of this formula, one built by analogy with a form of RbCrF₅, in space group Pmc2_1."]}, "run_times": {"this_property": ["r²SCAN single point with electric field gradients (7 atoms, 320 k-points): 11 s on 4 vCPUs (Intel Xeon)."]}}